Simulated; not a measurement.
{"formula": "SrIn2Ga", "space_group": "P4/nmm", "property": "relaxed structure and formation energy", "method": {"name": "r²SCAN", "program": "dft", "known_error": "On alloys and other crystals with few anions or none in our tests, it missed measured formation enthalpies by 0.05 eV per atom and volumes by 1.5% on average. Its competing phases and elements may have used any of our builds. Put on one zero, their energies agreed within 0.13 meV per atom in nine of ten, but about one magnetic run in fifty ended in another state."}, "notes": ["A learned potential took the relaxation's first steps, and DFT finished it. No distortion of lower symmetry was looked for, except any that an order of spins or orbitals brings, so the crystal may be unstable against one.", "The hull is built from a list of measured and predicted phases of these elements, in the same method. Most of those were relaxed by a learned potential and then loosely by DFT, which in a few left the potential's cell as it was.", "The states at the Fermi level are averaged over about 0.1 eV.", "A label such as In1 counts that element's sites, in the structure's order.", "The formation energy is relative to fcc Sr (ferromagnetic in r²SCAN, unlike the real metal; the moments lower that metal by about 8 meV per Sr atom), tetragonal In and α-Ga.", "Our list of phases has no other structure of this formula, so none was compared."], "structure": {"origin_choice": 2, "cell": {"a": 4.609, "c": 10.405}, "sites": [["Sr", "2c", 0.25, 0.25, 0.2508], ["In", "2a", 0.75, 0.25, 0], ["In", "2c", 0.25, 0.25, 0.5609], ["Ga", "2c", 0.25, 0.25, 0.8351]], "relaxed_in": "r²SCAN", "before_relaxation": {"source": "a calculated one from the Alexandria database", "space_group": "P4/nmm", "origin_choice": 2, "cell": {"a": 4.581, "c": 10.788}, "sites": [["Sr", "2c", 0.25, 0.25, 0.2547], ["In", "2a", 0.75, 0.25, 0], ["In", "2c", 0.25, 0.25, 0.5608], ["Ga", "2c", 0.25, 0.25, 0.8318]]}}, "values": {"formation_energy_eV_per_atom": -0.396, "energy_above_hull_meV_per_atom": 113, "cohesive_energy_eV_per_atom": 2.75, "band_gap_eV": 0.0, "states_at_fermi_level_per_eV_per_atom": 0.38, "unenhanced_sommerfeld_coefficient_mJ_per_K2_per_mol_of_atoms": 0.88, "density_g_per_cm3": 5.82, "volume_Å3_per_atom": 27.62, "magnetic_order": "none", "dimensions_of_bonding": 3, "is_polar": false, "nearest_neighbours_Å": {"In–Ga": 2.85, "Sr–In": 3.23}, "neighbours": {"Sr": "9 In (1 at 3.23, 4 at 3.48 and 4 at 3.80 Å) and 4 Ga at 3.38 Å", "In1": "4 Ga at 2.87 Å, 4 In at 3.26 Å and 4 Sr at 3.48 Å [distorted cuboctahedron]", "In2": "1 Ga at 2.85 Å, 5 Sr (1 at 3.23 and 4 at 3.80 Å) and 4 In at 3.50 Å", "Ga": "5 In (1 at 2.85 and 4 at 2.87 Å) and 4 Sr at 3.38 Å"}, "lowest_mixture_of_other_formulas": [{"formula": "SrIn2", "space_group": "P6_3/mmc", "share_of_atoms": 0.375, "formation_energy_eV_per_atom": -0.621, "structure_is_from": "the Materials Project"}, {"formula": "SrGa4", "space_group": "I4/mmm", "share_of_atoms": 0.312, "formation_energy_eV_per_atom": -0.479, "structure_is_from": "the Materials Project"}, {"formula": "SrIn4", "space_group": "I4/mmm", "share_of_atoms": 0.312, "formation_energy_eV_per_atom": -0.407, "structure_is_from": "the Materials Project"}], "energy_above_that_mixture_meV_per_atom": 113}, "notes_on_the_results": {"notes": ["No moments survive from a start with parallel spins."]}, "run_times": {"relaxation_and_ground_state": ["The learned potential PET-MAD, first guess at the structure, which DFT may not use (8 atoms): 17 s on 4 vCPUs (AMD EPYC).", "r²SCAN single point, 4 runs (8 atoms): from 12 s (144 k-points, light settings) to 26 s (384 k-points) on 4 vCPUs (Intel Xeon), summing to 73 s.", "r²SCAN relaxation (8 atoms, 192 k-points, 7 steps): 34 s on 4 vCPUs (Intel Xeon).", "r²SCAN single point with band energies (8 atoms, 196 k-points, bands at 121 k-points): 8 s on 16 vCPUs (Intel Xeon).", "Together these used 10 vCPU-minutes."]}}